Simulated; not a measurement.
{"formula": "Zr3NiIrPtAl3", "space_group": "P-6", "property": "plasma frequency and Fermi velocity", "method": {"name": "r²SCAN", "program": "The DFT code and BoltzTraP2 26.3.1", "known_error": "In our tests on 28 metals, its plasma frequencies missed the measured ones by 13% in the median and were mostly too high, most of all in the magnets Fe and FeSn, at 1.7 and 2.6 times the measured."}, "notes": ["BoltzTraP2 interpolated the bands from 406 irreducible k-points. The sums over the Fermi surface are at 300 K, without spin–orbit coupling. The plasma frequency is Drude's, unscreened. All electrons are taken to have one mean free path λ, which isn't calculated. Correlations that make electrons heavier are left out."], "caution": "Some of these results are doubtful; see the notes after them.", "structure": {"cell": {"a": 7.148, "c": 3.453}, "sites": [["Zr", "3j", 0.0071, 0.4039, 0], ["Ni", "1a", 0, 0, 0], ["Ir", "1d", "1/3", "2/3", 0.5], ["Pt", "1f", "2/3", "1/3", 0.5], ["Al", "3k", 0.2467, 0.2456, 0.5]], "relaxed_in": "r²SCAN", "starting_structure": "a calculated one from the Open Quantum Materials Database"}, "values": {"plasma_frequency_eV": 3.28, "rms_fermi_velocity_1e5_m_per_s": 4.17, "resistivity_times_mean_free_path_1e-16_ohm_m2": 24.6, "lowest_plasma_frequency_eV": 0.94, "highest_plasma_frequency_eV": 5.52, "resistivity_times_mean_free_path_along_best_axis_1e-16_ohm_m2": 9.2, "resistivity_times_mean_free_path_along_worst_axis_1e-16_ohm_m2": 149}, "ground_state": {"method": "r²SCAN", "program": "dft", "energy_above_hull_meV_per_atom": 1, "magnetic_order": "none"}, "notes_on_the_results": {"notes": ["The plasma frequency is 0.94 eV in the ab plane and 5.52 along c, with a root mean square of 3.28. On their own k-mesh, these sums have 0.40 states per eV and atom at the Fermi level.", "The resistivity times λ is 149 × 10⁻¹⁶ Ω m² in the ab plane and 9.20 along c, with a harmonic mean of 24.6.", "Its free electrons move almost only along one direction. Such a metal often opens a gap by a Peierls distortion, which needs a larger cell or less symmetry than the relaxation allows."]}, "run_times": {"this_property": ["r²SCAN single point with band energies (9 atoms, 432 k-points, bands at 72 k-points): 28 s on 4 vCPUs (AMD EPYC).", "r²SCAN single point with band energies, 4 runs (9 atoms, 432 k-points): from 11 s (bands at 150 k-points) to 15 s (bands at 320 k-points) on 16 vCPUs (AMD EPYC), summing to 55 s.", "BoltzTraP2, band interpolation and Boltzmann transport, 3 runs (9 atoms): from 5 s (6 bands, 150 irreducible k-points) to 6 s (5 bands, 72 irreducible k-points) on 4 vCPUs, summing to 16 s.", "Together these used 18 vCPU-minutes."]}}